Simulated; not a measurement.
{"formula": "KTi3Bi5", "space_group": "P6/mmm", "property": "electric field gradients and quadrupole couplings", "method": {"name": "r²SCAN+rVV10", "program": "dft", "known_error": "In our tests on 74 crystals, 83 quadrupole couplings of various elements lay typically 10% from the measured ones, and within 25% four times in five, though small ones can be far off."}, "notes": ["The gradients are for atoms at rest. Vzz is the tensor's principal value of largest size. A coupling is the size of eQVzz/h, for the isotope's tabulated quadrupole moment Q (Stone, IAEA, INDC(NDS)-0833, 2021, and for Bi arXiv:2503.19488). A site's number counts its element's sites in the structure's order. The gradients are calculated with harder PAW data than usual, which can change the gradients at elements other than Bi by about a tenth.", "Spin–orbit coupling is left out, which can move the gradients at and beside Bi. In our tests it moved some heavy elements' by next to nothing, and Bi's in Bi₂Se₃ by over half."], "caution": "Some of these results are doubtful; see the notes after them.", "values": {"sites": {"K": {"Vzz_1e21_V_per_m2": 0.36, "asymmetry": 0.0, "isotope": "39K", "quadrupole_coupling_size_MHz": 0.518, "highest_NQR_line_MHz": 0.259}, "Ti": {"Vzz_1e21_V_per_m2": -6.06, "asymmetry": 0.41, "isotope": "49Ti", "quadrupole_coupling_size_MHz": 36.2, "highest_NQR_line_MHz": 7.61}, "Bi1": {"Vzz_1e21_V_per_m2": 89.8, "asymmetry": 0.0, "Vzz_axis": "along c", "isotope": "209Bi", "quadrupole_coupling_size_MHz": 917, "highest_NQR_line_MHz": 153}, "Bi2": {"Vzz_1e21_V_per_m2": -77.8, "asymmetry": 0.0, "Vzz_axis": "along c", "isotope": "209Bi", "quadrupole_coupling_size_MHz": 794, "highest_NQR_line_MHz": 132}}}, "structure": {"cell": {"a": 5.753, "c": 9.129}, "sites": [["K", "1a", 0, 0, 0], ["Ti", "3g", 0.5, 0, 0.5], ["Bi", "1b", 0, 0, 0.5], ["Bi", "4h", "1/3", "2/3", 0.2318]], "relaxed_in": "r²SCAN+rVV10", "starting_structure": "a calculated one from the Open Quantum Materials Database"}, "ground_state": {"method": "r²SCAN+rVV10", "program": "dft", "energy_above_hull_meV_per_atom": 0, "magnetic_order": "none"}, "notes_on_the_results": {"notes": ["By Löwdin's projections, Bi1's p orbital along the axis of Vzz holds 1.06 electrons, and the two across it 1.32 each on average; Bi2's p orbital along the axis of Vzz holds 1.39 electrons, and the two across it 1.06 each on average. These counts move charge from anions to cations, so they compare only between sites with like neighbours, and to about 0.03 electron. In our tests such counts followed large changes of a gradient, but not always those of about 10%.", "At K and Ti, a coarser mesh of k-points may change the gradient by up to a quarter, or by 0.04 × 10²¹ V/m² where it is small."]}, "run_times": {"this_property": ["r²SCAN+rVV10 single point with electric field gradients, 2 runs (9 atoms, 800 eV cutoff): 10 s (847 k-points) and 17 s (1,764 k-points) on 16 vCPUs (AMD EPYC).", "r²SCAN+rVV10 single point (9 atoms, 486 k-points): 18 s on 4 vCPUs (AMD EPYC).", "Together these used 8.4 vCPU-minutes."]}}